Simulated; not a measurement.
{"kind": "a ferroelectric domain wall's energy and its barrier to moving", "material": "HfO₂", "phase": "the polar orthorhombic phase (Pca2₁), with its long axis a, its polar and spacer layers of oxygen stacked along b, and its polar axis c. Its non-polar parent is taken as the cubic fluorite", "condition": "a bulk crystal strained across its polar axis, by 0% along a and +1.5% along b, with c relaxed, as in a film", "wall": "180° wall on (100), with the tetragonal pattern kept and the polar layers shifted by half a cell", "domains": "B is A under the operation (a,−b,−c) about a cation's site of the cubic fluorite. The tetragonal pattern is the oxygen columns' alternating shift along a.", "route": "As the wall moves, each oxygen stays within its own tetrahedron of cations.", "method": "Plane-wave PAW DFT at 0 K, with no applied field and no zero-point energy, in our DFT code, whose builds are named with the runs below. The main method is r²SCAN+rVV10, on whose forces the structures were relaxed. The periodic cell has 120 sites and two walls, and is 52 Å long. Its first two vectors are the single domain's, and its third was free, under that domain's own stress, so that the energies are enthalpies. The two domains were joined at a plane and relaxed, from 1 start. The learned potential PET-MAD then relaxed 15 shaken or shifted copies of one wall, and DFT tried 1 of the other forms that it found. The step is a climbing elastic band of 7 images, on which one wall moves by 2.62 Å to its next like place, everywhere at once. PET-MAD relaxed 6 starting paths, and DFT 1 of them, with steps that the potential proposed. For those starts and steps, a rough term for long-range electric fields was added to the potential. All that was done again in r²SCAN and PBEsol, each from its own relaxed crystal. The values in LDA and HSE06 are single points on the main method's structures, stretched to each one's own lattice, which tend to agree better than separate relaxations would. Our DFT code's energies are on a 4×4×1 k-mesh through Γ, where the relaxations had it shifted, at a cutoff of 540 eV (510 in HSE06). Its search for lower electronic states was on for each of those points, which were closed shells, without spin. A real wall moves far more easily, by small nuclei and with the help of heat.", "numerical_checks": "In a few early wurtzites and PbTiO₃, VASP's wall energies and barriers on the same structures lay within 3% of these. In 19 walls a search three times as wide changed no energy by over 0.1%, and lowered no barrier by over 3.4 mJ/m² (7%). In short cells of 17 wurtzites and PbTiO₃ the RPA's wall energies lay 3 to 14% over r²SCAN's, and its barriers within 9%. In AgI, CuI and CuBr its energies were 25 to 290% higher, and its barriers up to 41%. In nine fluorites its energies lay within 3%, but for the Pbca wall's, which were about 10 mJ/m² (35 to 71%) lower, and its barriers were up to 54% higher. In longer cells GaN's values moved by under 1%, and the energy and barrier of PbTiO₃'s 90° wall by 1.5 and 11%.", "series": ["The 180° wall on (100), with the tetragonal pattern kept and the polar layers shifted by half a cell, moving so that each oxygen stays within its own tetrahedron of cations, in bulk HfO₂ that is strained across its polar axis, changing the strain along b"], "lab_check": "No measured wall energy, barrier or binding energy was found for HfO₂ or ZrO₂, so these values are unchecked. Of the first twelve 180° walls calculated in Hf₀.₅Zr₀.₅O₂, the main method's lowest is the one that is locally Pbca, which is the one that has been imaged (PMC8814215). That is a weak test, since earlier calculations agree. A preprint's line scans find more La at two of HfO₂'s walls than in the domains (arXiv:2603.15041), and our mark, set beforehand, was that La paired with a vacancy binds by over 0.05 eV at more than half of the walls. It does so at four of the six that were calculated, one of them by only 0.07 eV, and the other two give no binding, since the vacancy hops. That too is weak, as it tests only a sign, and our rule for telling a hop was settled after those runs.", "doubts": ["Some of these results are doubtful; see the notes after them."], "wall_energy_mJ_per_m2": {"r²SCAN+rVV10": 432.7, "LDA": 479.8, "HSE06": 332.3}, "barrier_to_one_step_mJ_per_m2": {"r²SCAN+rVV10": 4.6, "LDA": 19.7}, "frame": "The wall lies in the xy plane, with the domain A above it and B below, and a step moves it upwards, so that B grows. From the non-polar parent, A's cations are shifted against its anions towards +x, and B's towards −x, and at a 90° wall both towards +z as well. A row is a line of atoms along x.", "in_r²SCAN+rVV10": {"single_domain": {"lattice_Å": {"a": 5.231, "b": 5.093, "c": 5.019}, "tensile_stress_GPa": {"a": 1.7, "b": 5.7, "c": 0.0}, "change_of_polarisation_as_the_wall_passes_by_Berry_phases_µC_per_cm2": 103.8}, "expansion_across_the_wall_pm": 19, "offset_of_A's_cation_lattice_from_B's_along_x_and_y_pm": [-49, -9], "rows_across_the_wall": {"columns": "element, height above the wall (Å), shift along x (Å) from the middle of its four cations in the cubic parent", "rows": ["O -7.9 0.008", "O -7.9 0.533", "O -5.2 0.014", "O -5.2 0.498", "O -2.6 -0.033", "O -2.6 0.431", "O 0.0 -0.227", "O 0.0 0.229", "O 2.6 -0.430", "O 2.6 0.035", "O 5.2 -0.497", "O 5.2 -0.014", "O 7.8 -0.531", "O 7.8 -0.008"]}, "bonds_and_charges": {"about": "An ion's neighbours are the counter-ions within 1.27 times the mean of its three shortest bonds.", "in_a_domain": {"Hf": {"ions_by_number_of_neighbours": {"7": 4}, "shortest_mean_longest_bond_Å": [2.041, 2.15, 2.24], "least_and_most_Bader_charge": [2.74, 2.74]}, "O": {"least_and_most_Bader_charge": [-1.37, -1.36]}}, "within_2.9_Å_of_the_wall": {"O": {"least_and_most_Bader_charge": [-1.38, -1.35]}, "Hf": {"ions_by_number_of_neighbours": {"7": 4}, "shortest_mean_longest_bond_Å": [2.03, 2.157, 2.459], "least_and_most_Bader_charge": [2.72, 2.74]}}, "the_same_at_the_top_of_the_step": {"Hf": {"ions_by_number_of_neighbours": {"6": 1, "7": 3}, "shortest_mean_longest_bond_Å": [2.016, 2.143, 2.368], "least_and_most_Bader_charge": [2.72, 2.74]}, "O": {"least_and_most_Bader_charge": [-1.37, -1.35]}}}, "step": {"wall's_area_in_the_cell_Å2": 25.6, "images'_energies_meV": [0, 1, 6, 8, 5, 7, 5, 0, -1], "share_of_the_step's_dipole_by_formal_charges": [0.0, 0.12, 0.23, 0.36, 0.49, 0.61, 0.74, 0.87, 1.0], "furthest_move": "O, by 0.44 Å", "order": "The cell's 4 moving rows go together.", "field_that_would_tilt_every_image_below_the_start_to_first_order_MV_per_cm": 0.64}}, "band_edges": {"about": "On the k-mesh, with the potentials lined up in the middles of the domains.", "r²SCAN+rVV10": {"gap_of_a_single_domain_eV": 4.957, "gap_of_the_cell_with_walls_eV": 4.856, "shifts_of_its_valence_and_conduction_edges_eV": [0.0, -0.1]}, "HSE06": {"gap_of_a_single_domain_eV": 6.085, "gap_of_the_cell_with_walls_eV": 5.997, "shifts_of_its_valence_and_conduction_edges_eV": [0.0, -0.09]}}, "structure_in_r²SCAN+rVV10": {"about": "The atoms within 5.5 Å of the plane where the domains were joined, in Å.", "cell": [[5.019, 0.0, 0.0], [0.0, 5.093, 0.0], [0.001, -0.174, 52.693]], "atoms": ["Hf 0.187 0.119 -5.158", "Hf 2.710 2.513 -5.475", "O 1.954 4.185 -4.605", "O 4.433 4.183 -3.454", "O 1.453 1.472 -3.825", "O 3.966 1.497 -4.137", "Hf 0.157 2.507 -2.523", "Hf 2.709 0.097 -2.847", "O 1.846 3.610 -1.933", "O 4.302 3.627 -0.922", "O 1.339 1.242 -1.049", "O 3.881 1.194 -1.538", "Hf 0.003 0.144 0.127", "Hf 2.684 2.647 -0.186", "O 1.483 3.933 0.825", "O 3.906 3.851 1.576", "O 0.941 1.159 1.788", "O 3.537 1.242 1.041", "Hf -0.263 2.442 2.801", "Hf 2.420 -0.147 2.489", "O 1.084 3.846 3.661", "O 3.560 3.896 4.154", "O 0.577 1.480 4.547", "O 3.138 1.463 3.539", "Hf -0.290 -0.096 5.463", "Hf 2.263 2.585 5.138"]}, "notes_on_the_results": {"doubts": ["In r²SCAN there is no value, since the domains didn't keep their structure.", "In PBEsol there is no value, since the domains didn't keep their structure.", "So flat a band is near the limit of its relaxation. "]}, "run_times": ["r²SCAN+rVV10 relaxation of the unit cell in our DFT code, with starts or steps proposed by the learned potential PET-MAD, and its Berry phases, 2 runs (12 atoms): 73 to 248 s each on 8 vCPUs (AMD EPYC, Intel Xeon).", "r²SCAN+rVV10 relaxations and elastic bands of a clean wall in our DFT code, with starts or steps proposed by the learned potential PET-MAD and a rough term for long-range fields (120 atoms): 4,885 s on 16 vCPUs (Intel Xeon).", "r²SCAN+rVV10 single points in our DFT code, with a search for lower electronic states (120 atoms): 1,898 s on 16 vCPUs (Intel Xeon).", "LDA relaxation of the unit cell in our DFT code, with starts or steps proposed by the learned potential PET-MAD, and its Berry phases, 2 runs (12 atoms): 55 to 359 s each on 8 vCPUs (AMD EPYC, Intel Xeon).", "LDA single points in our DFT code, with a search for lower electronic states (120 atoms): 295 s on 16 vCPUs (Intel Xeon).", "HSE06 relaxation of the unit cell in our DFT code, with starts or steps proposed by the learned potential PET-MAD, 2 runs (12 atoms): 63 to 114 s each on 8 vCPUs (AMD EPYC, Intel Xeon).", "HSE06 single points in our DFT code, with a search for lower electronic states (120 atoms): 12,088 s on 32 vCPUs (Intel Xeon).", "r²SCAN relaxation of the unit cell in our DFT code, with starts or steps proposed by the learned potential PET-MAD, and its Berry phases, 2 runs (12 atoms): 61 to 63 s each on 8 vCPUs (AMD EPYC).", "r²SCAN relaxations and elastic bands of a clean wall in our DFT code, with starts or steps proposed by the learned potential PET-MAD and a rough term for long-range fields (120 atoms): 843 s on 16 vCPUs (Intel Xeon).", "PBEsol relaxation of the unit cell in our DFT code, with starts or steps proposed by the learned potential PET-MAD, and its Berry phases, 2 runs (12 atoms): 63 to 92 s each on 8 vCPUs (AMD EPYC).", "PBEsol relaxations and elastic bands of a clean wall in our DFT code, with starts or steps proposed by the learned potential PET-MAD and a rough term for long-range fields (120 atoms): 1,090 s on 16 vCPUs (Intel Xeon 6975P-C)."]}